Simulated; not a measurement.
{"formula": "MnPt6Zn", "space_group": "P4/mmm", "property": "electric field gradients and quadrupole couplings", "method": {"name": "r²SCAN", "program": "dft", "known_error": "These runs use the DFT code's usual PAW data, as the ground state did."}, "notes": ["The gradients are for atoms at rest. Vzz is the tensor's principal value of largest size. A coupling is the size of eQVzz/h, for the isotope's tabulated quadrupole moment Q (Stone, IAEA, INDC(NDS)-0833, 2021). A site's number counts its element's sites in the structure's order.", "Spin–orbit coupling is left out, which can move the gradients at and beside Pt. In our tests it moved some heavy elements' by next to nothing, and Bi's in Bi₂Se₃ by over half.", "The gradients are those of the magnetic state, whose order, uneven filling of the orbitals or slight distortion can give a site a gradient or an asymmetry that the structure's symmetry forbids. Where it makes a site's atoms differ, the largest is given. An NQR line leaves out the hyperfine field of that order, which would split it.", "The remaining notes are on the crystal's structure and ground state.", "r²SCAN can give a metal moments that are too large, or that the real one lacks, and can choose the wrong order."], "caution": "Some of these results are doubtful; see the notes after them.", "structure": {"cell": {"a": 3.905, "c": 7.785}, "sites": [["Mn", "1a", 0, 0, 0], ["Pt", "1c", 0.5, 0.5, 0], ["Pt", "1d", 0.5, 0.5, 0.5], ["Pt", "4i", 0, 0.5, 0.2507], ["Zn", "1b", 0, 0, 0.5]], "relaxed_in": "r²SCAN", "starting_structure": "a calculated one from the Alexandria database"}, "values": {"sites": {"Mn": {"Vzz_1e21_V_per_m2": -0.48, "asymmetry": 0.0, "isotope": "55Mn", "quadrupole_coupling_size_MHz": 3.82, "highest_NQR_line_MHz": 1.15}, "Pt1": {"Vzz_1e21_V_per_m2": -7.38, "asymmetry": 0.0, "Vzz_axis": "along c"}, "Pt2": {"Vzz_1e21_V_per_m2": -5.32, "asymmetry": 0.0, "Vzz_axis": "along c"}, "Pt3": {"Vzz_1e21_V_per_m2": -6.45, "asymmetry": 0.04, "Vzz_axis": "at right angles to c"}, "Zn": {"Vzz_1e21_V_per_m2": 0.14, "asymmetry": 0.0, "isotope": "67Zn", "quadrupole_coupling_size_MHz": 0.415, "highest_NQR_line_MHz": 0.125}}}, "ground_state": {"method": "r²SCAN", "program": "dft", "energy_above_hull_meV_per_atom": 0, "magnetic_order": "ferromagnetic"}, "notes_on_the_results": {"notes": ["By Löwdin's projections in the DFT code, Pt1's d orbitals hold 9.01 electrons, and dxy + dx²−y² − (dxz + dyz)/2 − dz² is +0.09, with z along the axis of Vzz; Pt2's d orbitals hold 9.05 electrons, and dxy + dx²−y² − (dxz + dyz)/2 − dz² is +0.12, with z along the axis of Vzz; Pt3's d orbitals hold 9.03 electrons, and dxy + dx²−y² − (dxz + dyz)/2 − dz² is +0.10, with z along the axis of Vzz. These counts move charge from anions to cations, so they compare only between sites with like neighbours, and to about 0.03 electron. A positive imbalance makes Vzz more positive, but uneven p orbitals, which aren't counted, often outweigh it.", "The gradient at Pt1, Pt2 and Pt3 is what is left of large parts that cancel.", "At Mn and Zn, a coarser mesh of k-points may change the gradient by up to a quarter, or by 0.04 × 10²¹ V/m² where it is small.", "We haven't compared a gradient at Pt1, Pt2 and Pt3 with measurement, so the known error doesn't cover it."]}, "run_times": {"this_property": ["r²SCAN single point with electric field gradients (8 atoms, 3,150 k-points, spin-polarised): 93 s on 16 vCPUs (Intel Xeon).", "r²SCAN single point with electric field gradients on a coarser k-mesh as a check (8 atoms, 1,536 k-points, spin-polarised): 1.7 min on 4 vCPUs (Intel Xeon).", "r²SCAN single point (8 atoms, 810 k-points, spin-polarised): 1.9 min on 4 vCPUs (AMD EPYC).", "Together these used 39 vCPU-minutes."]}}